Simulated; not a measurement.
{"formula": "ScPd2In", "space_group": "Fm-3m", "property": "phonon spectrum", "method": {"name": "harmonic phonons by finite displacements in r²SCAN", "program": "The DFT code for the forces and phonopy 4.13 for the interpolation, with our own scripts for the force constants and sums", "known_error": "In our tests on crystals that r²SCAN makes metals without moments, the entropy at 298 K was typically 2% from the measured one and at worst 13% too low (13 crystals), the highest optical frequency at Γ, without any longitudinal shift, typically 4% and at worst 14% (14), and the zone's boundary wasn't tested."}, "notes": ["The force constants are from frozen waves at 6 distinct wavevectors, on a superlattice that is at least 13 Å across.", "The electrons are smeared by 0.15 eV, which weakens any anomaly that comes from the Fermi surface.", "The sums over the modes are given whether or not the crystal survives to each temperature, and leave out anharmonicity, thermal expansion and the electrons' part.", "The k-points can move a metal's low modes far: in our tests a denser mesh raised one by half in one metal, and made a large imaginary one real in another.", "An instability that the Fermi surface causes between the calculated wavevectors could be missed, as could a weak one to a uniform strain.", "The Debye temperature is that of a Debye spectrum with the same mean frequency, and can lie far from the usual one, which rests on the sound waves.", "A negative frequency is an imaginary one.", "Wavevectors q are in the reciprocal axes of the conventional cell."], "caution": "Some of these results are doubtful; see the notes after them.", "structure": {"cell": {"a": 6.531}, "sites": [["Sc", "4a", 0, 0, 0], ["Pd", "8c", 0.25, 0.25, 0.25], ["In", "4b", 0.5, 0.5, 0.5]], "relaxed_in": "r²SCAN", "starting_structure": "a calculated one from the Materials Project"}, "values": {"has_imaginary_modes": false, "highest_frequency_cm-1": 232, "optical_frequencies_at_gamma_cm-1": [94, 94, 94, 150, 150, 150, 211, 211, 211], "frequencies_at_zone_boundary_cm-1": {"X": [61, 61, 100, 100, 102, 112, 123, 134, 134, 203, 203, 232], "L": [61, 61, 65, 65, 93, 101, 148, 151, 151, 199, 199, 216]}, "dispersion_cm-1": {"(ζ, 0, 0)": {"ζ = 0": [0, 0, 0, 94, 94, 94, 150, 150, 150, 211, 211, 211], "ζ = 1/4*": [34, 34, 46, 89, 89, 89, 149, 150, 150, 209, 209, 211], "ζ = 1/2": [64, 64, 80, 80, 83, 85, 141, 148, 148, 206, 206, 215], "ζ = 3/4*": [66, 66, 90, 90, 95, 109, 125, 140, 140, 203, 203, 226], "ζ = 1": [61, 61, 100, 100, 102, 112, 123, 134, 134, 203, 203, 232]}, "(ζ, ζ, 0)": {"ζ = 0": [0, 0, 0, 94, 94, 94, 150, 150, 150, 211, 211, 211], "ζ = 1/4*": [-13, 47, 77, 82, 86, 89, 148, 149, 150, 207, 208, 210], "ζ = 1/2": [17, 71, 73, 86, 87, 106, 138, 148, 149, 201, 211, 211], "ζ = 3/4*": [49, 79, 85, 95, 97, 103, 122, 140, 150, 203, 209, 225], "ζ = 1": [61, 61, 100, 100, 102, 112, 123, 134, 134, 203, 203, 232]}, "(ζ, ζ, ζ)": {"ζ = 0": [0, 0, 0, 94, 94, 94, 150, 150, 150, 211, 211, 211], "ζ = 1/8*": [16, 16, 53, 88, 91, 91, 150, 150, 150, 209, 209, 211], "ζ = 1/4*": [32, 32, 79, 84, 84, 95, 146, 151, 151, 205, 205, 211], "ζ = 3/8*": [48, 48, 75, 75, 82, 109, 145, 151, 151, 200, 200, 214], "ζ = 1/2": [61, 61, 65, 65, 93, 101, 148, 151, 151, 199, 199, 216]}}, "density_of_states": {"bin_width_cm-1": 20, "percent_of_modes": [1, 2, 6, 16, 18, 8, 8, 17, 0, 1, 22, 2]}, "mean_frequency_cm-1": 127, "mean_frequency_by_element_cm-1": {"Sc": 195, "Pd": 94, "In": 125}, "debye_temperature_of_the_mean_frequency_K": 244, "widest_gap_cm-1": 41, "branch_groups": [{"branches": 9, "range_cm-1": [0, 158], "kinetic_energy_percent": {"Pd": 64, "In": 31}}, {"branches": 3, "range_cm-1": [199, 232], "kinetic_energy_percent": {"Sc": 86}}], "zero_point_energy_meV_per_atom": 23.6, "vibrational_free_energy_meV_per_atom": {"50 K": 23, "100 K": 17, "200 K": -9, "298 K": -45, "600 K": -202, "1000 K": -470}, "vibrational_entropy_J_per_K_mol_atoms": {"50 K": 6.2, "100 K": 16.5, "200 K": 31.2, "298 K": 40.6, "600 K": 57.7, "1000 K": 70.4}, "isochoric_heat_capacity_J_per_K_mol_atoms": {"50 K": 10.6, "100 K": 18.7, "200 K": 23.0, "298 K": 24.0, "600 K": 24.7, "1000 K": 24.9}, "isochoric_specific_heat_at_298_K_J_per_g_K": 0.258, "mean_on_site_force_constant_N_per_m": {"Sc": 105, "Pd": 63, "In": 119}, "rms_displacement_along_one_axis_at_298_K_Å": null, "rms_displacement_along_one_axis_at_0_K_Å": null}, "ground_state": {"method": "r²SCAN", "program": "dft", "energy_above_hull_meV_per_atom": 0, "magnetic_order": "none"}, "notes_on_the_results": {"notes": ["No mode is imaginary at the wavevectors that were calculated. Between them the interpolation dips to 13i cm⁻¹ in a few modes, which is probably its own error. Calculated directly at q = (1/3, 1/3, 0), where it gave 13i, the lowest mode is 28 cm⁻¹.", "The zone's boundary is listed only where a wave doubles the cell. The softest mode there has 71% of its kinetic energy on Pd and 26% on In, and moves the atoms mostly across the wavevector. Pd moves furthest.", "The displacements are unsettled and may be far off, and the sums at 50 to 200 K are less sure than the rest, since they rest on the longest waves, which the interpolation makes too soft.", "The dispersion's lines are in the reciprocal axes of the conventional cell, and run from Γ up to the wave that doubles the primitive cell. A point with * is interpolated, which is least sure for the lowest branches, and can make a real mode imaginary. Here the interpolation may well make the lowest modes too soft."]}, "run_times": {"this_property": ["r²SCAN single point, 2 runs (4 atoms): 11 s (3,456 k-points) and 16 s (1,944 k-points) on 4 vCPUs (AMD EPYC).", "r²SCAN single point, 13 runs: from 27 s (4 atoms, 3,456 k-points) to 2.2 min (16 atoms, 864 k-points) on 16 vCPUs (AMD EPYC), summing to 19 min.", "phonopy, phonon spectrum and thermal properties from given force constants (4 atoms): 2 s on 4 vCPUs (AMD EPYC).", "phonopy, phonon density of states from given force constants (4 atoms): 2 s on 4 vCPUs (AMD EPYC).", "phonopy, phonon dispersion from given force constants (4 atoms): 2 s on 4 vCPUs (AMD EPYC).", "Together these used 5.1 vCPU-hours."]}}